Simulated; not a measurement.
{"fragment": "Ru(CH3)Cl3", "formula": "RuCH3Cl3", "face": "RuAl(100)", "about": "Part of a network of reactions for the thermal atomic layer deposition of RuAl on itself. The slab was cut from the crystal at rev-vdW-DF2's lattice (a = 2.993 Å), and is 8.8 Å thick, with its lowest 57% of atoms held and Al outermost. In rev-vdW-DF2 it had the lowest surface energy of 8 endings of 5 low-index faces that aren't polar, each in its smallest cell, at chemical potentials midway between those of the film's equilibria with its two neighbouring solids. In rev-vdW-DF2's tests of this slab with Cl, CO and an adatom, a finer k-mesh than the energies' moved an energy of adsorption by up to 0.02 eV (0.9%), a wider cell (where the site was the same) by 0.02 eV (0.9%), and more held layers by 0.02 eV (1.2%), where the percentages are of those energies' mean size.", "method": "Plane-wave PAW DFT. rev-vdW-DF2 made the structures and vibrations, from starts that learned potentials proposed, and r²SCAN+rVV10, optB88-vdW and RPBE are single points on those structures. optB88-vdW is close kin to rev-vdW-DF2, so their agreement shows little, and RPBE has no dispersion, so it binds large fragments too weakly. A star marks what is adsorbed. Each fragment is alone in its cell on a clean face, where a film that grows is crowded and rough. Energies are electronic, with no zero-point energy unless they say so. The slab is Al48Ru36, with its lowest 48 atoms held, in a cell of 1.07 nm² by 27.5 Å, with a dipole correction. Its k-mesh is 2×2 shifted for structures and 3×3 for energies, which are extrapolated from a Gaussian smearing of 0.2 eV. Each energy had a search for lower electronic states. rev-vdW-DF2's also tested for a magnet, and the other methods have spin only where it found one. Free molecules and solids were relaxed in rev-vdW-DF2 too, in cells and meshes of their own, and each method has one cutoff for them and the slab. Atoms count as bonded within 1.22 times the sum of their covalent radii plus 0.1 Å, and hollows of different stacking aren't told apart. Wavenumbers are with the slab held still, so by the reduced mass the stretch of a bond to one of its atoms is too low, by up to about half where that atom is much the lighter.", "search": "The learned potential PET-MAD relaxed 112 starts, which were made by docking it at random sites. It then tried 96 changes to the lowest. Another learned potential relaxed 144 more starts. DFT relaxed 2 of the proposed structures.", "known_errors": ["Against 9 binding energies of H, O and small molecules on Ru, Rh and Ir, derived from measurements, the mean absolute error was 0.33 eV (29% of the mean size) in rev-vdW-DF2, 0.49 (43%) in r²SCAN+rVV10, 0.33 (29%) in optB88-vdW and 0.29 (25%) in RPBE. In rev-vdW-DF2, all of them were too strong. RPBE's error is mostly that of NH₃ and two alkanes, which it binds too weakly or not at all. In rev-vdW-DF2, 7 differences between them of over 0.2 eV (0.61 on average) were 25% off, and 100% had the right sign. So rev-vdW-DF2 missed our pass mark (0.2 eV and 25%, with differences under 50% off and 85% right in sign). Trends between faces are barely tested. No measured case had a halogen, a precursor or a large ligand, or was on Mo or a compound.", "In all 26 whole reactions that were checked against tabulated enthalpies (of metal halides, carbonyls and RuO₄), all four methods put the way from the gaseous precursor to the film too far uphill, by a mean 1.6 to 1.9 eV a molecule (47% to 57% of the mean size). Their spread doesn't show this error, and how it's shared among the steps is unknown.", "A random 75 early fragments were searched again, about three times as hard and from another seed. In rev-vdW-DF2 that found a state over 0.1 eV lower (3% of a mean formation energy) in 6 of them, by at most 0.8 eV. The larger ones among them had had about 50 to 65 starts on PET-MAD, where later ones have 112."], "first_starts_that_became_something_else_on_PET-MAD": {"Ru(CH3)Cl2* + Cl*": 7}, "formation_energy_eV": {"reaction": "Ru(solid) + CH4(g) + 3 HCl(g) → Ru(CH3)Cl3* + 2 H2(g)", "rev-vdW-DF2": -3.34, "r²SCAN+rVV10": -3.52, "optB88-vdW": -3.68, "RPBE": -2.17, "range": "1.51 eV, 48% of their mean size (0.34 eV without RPBE)", "signs": "agree"}, "in_rev-vdW-DF2": {"bonded": "Ru to 4 Al; C to 1 Al; Cl to 1 Al (×3)", "bonds_to_the_slab_Å": {"Ru1–Al(s)": [2.48, 2.8, 2.81, 3.05], "C2–Al(s)": [2.4], "Cl6–Al(s)": [2.29], "Cl7–Al(s)": [2.25], "Cl8–Al(s)": [2.29]}, "own_bonds_Å": {"Ru1–C2": 2.1, "C2–H3": 1.11, "C2–H4": 1.11, "C2–H5": 1.11, "Ru1–Cl6": 2.41, "Ru1–Cl7": 2.52, "Ru1–Cl8": 2.41}, "bader_charge_e": -2.66, "bader_charges_e": {"Ru1": -0.06, "C2": -0.37, "H3": -0.02, "H4": 0.02, "H5": -0.02, "Cl6": -0.72, "Cl7": -0.77, "Cl8": -0.72}, "work_function_eV": {"clean": 3.36, "with_it": 4.31}, "largest_move_of_a_slab_atom_Å": 0.19, "poses_and_their_eV_above_it_on_the_structures_mesh": [["Ru to 4 Al; C to 1 Al; Cl to 1 Al (×3)", 0.0], ["Ru to 4 Al; Cl to 1 Al (×3)", 0.7]], "structure_Å": "Ru1 0.00 0.00 1.96; C2 0.40 -1.97 2.58; H3 -0.35 -2.77 2.46; H4 0.33 -1.64 3.64; H5 1.41 -2.41 2.47; Cl6 2.31 0.53 2.41; Cl7 -0.50 2.43 2.41; Cl8 -2.33 -0.42 2.41; Al(s) -2.14 -0.10 0.14; Al(s) 0.34 -1.71 0.19; Al(s) 2.01 0.72 0.14; Al(s) -0.49 2.41 0.16"}, "run_times": ["a search for a fragment's poses with the learned potential PET-MAD (92 atoms): 493 s on 16 vCPUs (AMD EPYC).", "relaxations with a learned potential, and not DFT (92 atoms): 17 s on one shared H100.", "rev-vdW-DF2 relaxation of a slab, 3 runs (84 to 92 atoms): 28 to 282 s each on 16 vCPUs (AMD EPYC).", "rev-vdW-DF2 single point on a slab, with a search for lower electronic states, 3 runs (84 to 92 atoms): 16 to 370 s each on 16 vCPUs (AMD EPYC).", "r²SCAN+rVV10 single point on a slab, with a search for lower electronic states, 2 runs (84 to 92 atoms): 105 to 190 s each on 16 vCPUs (AMD EPYC).", "optB88-vdW single point on a slab, with a search for lower electronic states, 2 runs (84 to 92 atoms): 30 to 73 s each on 16 vCPUs (AMD EPYC).", "RPBE single point on a slab, with a search for lower electronic states, 2 runs (84 to 92 atoms): 25 to 46 s each on 16 vCPUs (AMD EPYC).", "rev-vdW-DF2 force constants of an adsorbate by finite differences in the DFT code, 2 runs (92 atoms): 372 to 419 s each on 16 vCPUs (AMD EPYC)."]}